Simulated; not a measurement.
{"formula": "Sr3Sn4", "space_group": "Cmcm", "property": "relaxed structure and formation energy", "method": {"name": "r²SCAN", "program": "dft", "known_error": "On alloys and other crystals with few anions or none in our tests, it missed measured formation enthalpies by 0.05 eV per atom and volumes by 1.5% on average. Its competing phases and elements may have used any of our builds. Put on one zero, their energies agreed within 0.13 meV per atom in nine of ten, but about one magnetic run in fifty ended in another state."}, "notes": ["A learned potential took the relaxation's first steps, and DFT finished it. No distortion of lower symmetry was looked for, except any that an order of spins or orbitals brings, so the crystal may be unstable against one.", "The values with spin–orbit coupling rest on a further run, with no atom moved. All the others leave it out.", "The hull is built from a list of measured and predicted phases of these elements, in the same method. Most of those were relaxed by a learned potential and then loosely by DFT, which in a few left the potential's cell as it was.", "The states at the Fermi level are averaged over about 0.1 eV.", "A label such as Sr1 counts that element's sites, in the structure's order.", "The formation energy is relative to fcc Sr (ferromagnetic in r²SCAN, unlike the real metal; the moments lower that metal by about 8 meV per Sr atom) and grey Sn.", "Our list of phases has no other structure of this formula, so none was compared.", "r²SCAN puts grey tin, the reference for Sn, about 0.1 eV per atom too far below white tin, the metal (against the real difference in Mehl et al., arXiv:2010.07168). So a metal's formation energy can be about 0.1 eV too high for each Sn atom, as our fit to measured intermetallics also finds, with a wide scatter. That changes its energy above the hull only where elemental Sn is a competing phase."], "structure": {"cell": {"a": 4.941, "b": 12.005, "c": 15.71}, "sites": [["Sr", "4c", 0, 0.0125, 0.25], ["Sr", "8f", 0, 0.2966, 0.0982], ["Sn", "4a", 0, 0, 0], ["Sn", "4c", 0, 0.7311, 0.25], ["Sn", "8f", 0, 0.4158, 0.6022]], "relaxed_in": "r²SCAN", "before_relaxation": {"source": "a calculated one from the Alexandria database", "space_group": "Cmcm", "cell": {"a": 4.977, "b": 12.055, "c": 15.698}, "sites": [["Sr", "4c", 0, 0.0129, 0.25], ["Sr", "8f", 0, 0.2961, 0.099], ["Sn", "4a", 0, 0, 0], ["Sn", "4c", 0, 0.7325, 0.25], ["Sn", "8f", 0, 0.4165, 0.6018]]}}, "values": {"formation_energy_eV_per_atom": -0.656, "energy_above_hull_meV_per_atom": 57, "cohesive_energy_eV_per_atom": 3.29, "band_gap_eV": 0.0, "states_at_fermi_level_per_eV_per_atom": 0.43, "unenhanced_sommerfeld_coefficient_mJ_per_K2_per_mol_of_atoms": 1.01, "density_g_per_cm3": 5.26, "volume_Å3_per_atom": 33.28, "magnetic_order": "none", "formation_energy_with_spin_orbit_eV_per_atom": -0.659, "band_gap_with_spin_orbit_eV": 0.0, "states_at_fermi_level_with_spin_orbit_per_eV_per_atom": 0.43, "dimensions_of_bonding": 3, "is_polar": false, "nearest_neighbours_Å": {"Sn–Sn": 2.92, "Sr–Sn": 3.38}, "neighbours": {"Sr1": "9 Sn at 3.38 to 3.93 Å and 6 Sr (2 at 4.16 and 4 at 4.30 Å)", "Sr2": "9 Sn at 3.45 to 3.88 Å and 5 Sr (2 at 4.11, 1 at 4.16 and 2 at 4.30 Å)", "Sn1": "4 Sn at 3.12 Å and 8 Sr (4 at 3.80, 2 at 3.88 and 2 at 3.93 Å)", "Sn2": "2 Sn at 2.92 Å (106° apart) and 7 Sr (1 at 3.38, 4 at 3.52 and 2 at 3.60 Å)", "Sn3": "3 Sn (1 at 2.92 and 2 at 3.12 Å) and 6 Sr at 3.45 to 3.55 Å"}, "lowest_mixture_of_other_formulas": [{"formula": "SrSn", "space_group": "Cmcm", "share_of_atoms": 0.571, "formation_energy_eV_per_atom": -0.795, "structure_is_from": "the Materials Project"}, {"formula": "SrSn2", "space_group": "P6_3mc", "share_of_atoms": 0.429, "formation_energy_eV_per_atom": -0.604, "structure_is_by_analogy": true}], "energy_above_that_mixture_meV_per_atom": 57}, "notes_on_the_results": {"notes": ["The relaxed crystal is itself among the listed phases, one from Alexandria.", "No moments survive from a start with parallel spins."]}, "run_times": {"relaxation_and_ground_state": ["The learned potential PET-MAD, first guess at the structure, which DFT may not use (14 atoms): 16 s on 4 vCPUs (AMD EPYC).", "r²SCAN single point, 4 runs (14 atoms): from 16 s (80 k-points, light settings) to 37 s (192 k-points) on 4 vCPUs, summing to 96 s.", "r²SCAN relaxation (14 atoms, 96 k-points, 5 steps): 29 s on 4 vCPUs (AMD EPYC).", "r²SCAN single point with band energies (14 atoms, 96 k-points, bands at 112 k-points): 89 s on 4 vCPUs (Intel Xeon 6975P-C).", "r²SCAN single point with density of states (14 atoms, 54 k-points, 432-point k-mesh for the density of states): 38 s on 4 vCPUs (Intel Xeon 6975P-C).", "r²SCAN+SOC single point with density of states (14 atoms, 54 k-points, 432-point k-mesh for the density of states): 5 s on one H100 GPU.", "Together these used 18 vCPU-minutes and 5 s of an H100."]}}